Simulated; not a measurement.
{"formula": "YAlO3", "space_group": "Pnma", "property": "cell", "units": {"volume": "Å³ per atom", "a": "Å", "b": "Å", "c": "Å"}, "notes": ["A calculated cell leaves out zero-point and thermal expansion, unless its method names them.", "The starting structure is a calculated one from the Materials Project, with 20 atoms in the primitive cell.", "A method without structure_from relaxed the crystal itself. Its time sums all of its runs on this crystal, with any search of magnetic orders. A method with structure_from starts from that ground state, whose runs its time leaves out, and so does one with relaxed_again_from, which then relaxes the crystal by its own method. Runs on elements and free atoms, which many crystals share, are mostly left out too. Machines differ, so like runs' times can differ severalfold. K-points are counted before symmetry."], "calculated": {"the local density approximation": [{"method": "LDA", "program": "our DFT code", "values": {"volume": 9.84, "a": 5.276, "b": 7.292, "c": 5.116}, "vCPU_hours": 0.051, "longest_run": "Our DFT code, LDA single point with band energies (20 atoms, 54 k-points, bands at 91 k-points): 14 s on 4 vCPUs (AMD EPYC)"}], "GGAs": [{"method": "BLYP", "program": "our DFT code", "values": {"volume": 10.71, "a": 5.436, "b": 7.497, "c": 5.254}, "vCPU_hours": 0.052, "longest_run": "Our DFT code, BLYP single point with band energies (20 atoms, 54 k-points, bands at 73 k-points): 13 s on 4 vCPUs (AMD EPYC)"}, {"method": "PBE", "program": "our DFT code", "values": {"volume": 10.44, "a": 5.385, "b": 7.44, "c": 5.213}, "vCPU_hours": 0.052, "longest_run": "Our DFT code, PBE single point (20 atoms, 200 k-points): 12 s on 4 vCPUs (Intel Xeon)"}, {"method": "PBEsol", "program": "our DFT code", "values": {"volume": 10.13, "a": 5.328, "b": 7.364, "c": 5.163}, "vCPU_hours": 0.051, "longest_run": "Our DFT code, PBEsol single point (20 atoms, 200 k-points): 13 s on 4 vCPUs (Intel Xeon)"}, {"method": "revPBE", "program": "our DFT code", "values": {"volume": 10.63, "a": 5.419, "b": 7.488, "c": 5.242}, "vCPU_hours": 0.057, "longest_run": "Our DFT code, revPBE single point (20 atoms, 200 k-points): 13 s on 4 vCPUs (Intel Xeon)"}, {"method": "RPBE", "program": "our DFT code", "values": {"volume": 10.7, "a": 5.431, "b": 7.505, "c": 5.252}, "vCPU_hours": 0.042, "longest_run": "Our DFT code, RPBE relaxation (20 atoms, 54 k-points, 6 steps): 12 s on 4 vCPUs (Intel Xeon)"}, {"method": "PBEsol, at 300 K with vibrations, on the crystal relaxed again in that", "program": "Our DFT code; the learned potential PET-OMAD; the learned potential PET-MAD; the learned potential PET-OMat", "relaxed_again_from": "r²SCAN", "calculation": "quasi-harmonic phonons", "notes": ["Learned potentials only chose its wavevectors and screened its stability."], "values": {"volume": 10.25}, "details": {"volume": "and 10.13 without them"}, "vCPU_hours": 0.89, "longest_run": "Our DFT code, PBEsol single point (40 atoms, 24 k-points): 23 s on 4 vCPUs (Intel Xeon)"}], "GGAs with dispersion forces": [{"method": "BEEF-vdW", "program": "VASP 6.6.1", "values": {"volume": 10.5, "a": 5.385, "b": 7.457, "c": 5.231}}, {"method": "optB86b-vdW", "program": "VASP 6.6.1", "values": {"volume": 10.26, "a": 5.338, "b": 7.403, "c": 5.193}}, {"method": "PBE+D3", "program": "our DFT code", "values": {"volume": 10.23, "a": 5.342, "b": 7.391, "c": 5.181}, "vCPU_hours": 0.052, "longest_run": "Our DFT code, PBE+D3 single point with band energies (20 atoms, 54 k-points, bands at 80 k-points): 13 s on 4 vCPUs (AMD EPYC)"}, {"method": "rev-vdW-DF2", "program": "VASP 6.6.1", "values": {"volume": 10.28, "a": 5.342, "b": 7.405, "c": 5.195}}, {"method": "revPBE+D3", "program": "our DFT code", "values": {"volume": 10.21, "a": 5.337, "b": 7.389, "c": 5.18}, "vCPU_hours": 0.046, "longest_run": "Our DFT code, revPBE+D3 single point (20 atoms, 200 k-points): 13 s on 4 vCPUs (Intel Xeon)"}, {"method": "rVV10", "program": "VASP 6.6.1", "values": {"volume": 10.55, "a": 5.396, "b": 7.467, "c": 5.237}}, {"method": "vdW-DF-cx", "program": "VASP 6.6.1", "values": {"volume": 10.19, "a": 5.325, "b": 7.387, "c": 5.183}}, {"method": "vdW-DF2", "program": "VASP 6.6.1", "values": {"volume": 10.87, "a": 5.459, "b": 7.535, "c": 5.284}}, {"method": "vdW-DF3-opt2", "program": "VASP 6.6.1", "values": {"volume": 10.23, "a": 5.335, "b": 7.394, "c": 5.188}}], "meta-GGAs": [{"method": "LAK", "program": "VASP 6.6.1", "values": {"volume": 10.36, "a": 5.36, "b": 7.42, "c": 5.211}}, {"method": "MS2", "program": "VASP 6.6.1", "values": {"volume": 10.13, "a": 5.314, "b": 7.373, "c": 5.174}}, {"method": "revTPSS", "program": "VASP 6.6.1", "values": {"volume": 10.25, "a": 5.335, "b": 7.399, "c": 5.194}}, {"method": "r²SCAN", "program": "our DFT code", "values": {"volume": 10.18, "a": 5.326, "b": 7.378, "c": 5.18}, "vCPU_hours": 0.077, "longest_run": "Our DFT code, r²SCAN relaxation (20 atoms, 54 k-points, 5 steps): 21 s on 4 vCPUs (Intel Xeon Platinum 8259CL)"}, {"method": "r²SCAN", "program": "VASP 6.6.1", "values": {"volume": 10.17, "a": 5.324, "b": 7.376, "c": 5.18}}, {"method": "r²SCAN+D3", "program": "our DFT code", "values": {"volume": 10.08, "a": 5.305, "b": 7.356, "c": 5.166}, "vCPU_hours": 0.079, "longest_run": "Our DFT code, r²SCAN+D3 single point (20 atoms, 54 k-points, spin-polarised): 13 s on 4 vCPUs (Intel Xeon)"}, {"method": "r²SCAN+D4", "program": "our DFT code", "values": {"volume": 10.11, "a": 5.311, "b": 7.361, "c": 5.17}, "vCPU_hours": 0.094, "longest_run": "Our DFT code, r²SCAN+D4 single point (20 atoms, 54 k-points, spin-polarised): 12 s on 4 vCPUs (Intel Xeon)"}, {"method": "r²SCAN+rVV10", "program": "our DFT code", "values": {"volume": 10.11, "a": 5.31, "b": 7.362, "c": 5.171}, "vCPU_hours": 0.13, "longest_run": "Our DFT code, r²SCAN+rVV10 single point with band energies (20 atoms, 54 k-points, bands at 80 k-points): 13 s on 16 vCPUs (AMD EPYC)"}, {"method": "SCAN", "program": "VASP 6.6.1", "values": {"volume": 10.13, "a": 5.318, "b": 7.363, "c": 5.172}}, {"method": "r²SCAN, at 300 K with vibrations", "program": "Our DFT code; the learned potential PET-OMAD; the learned potential PET-MAD; the learned potential PET-OMat", "structure_from": "r²SCAN", "calculation": "quasi-harmonic phonons", "notes": ["Learned potentials only chose its wavevectors and screened its stability."], "values": {"volume": 10.29}, "details": {"volume": "and 10.18 without them"}, "vCPU_hours": 1.8, "longest_run": "Our DFT code, r²SCAN single point (40 atoms, 24 k-points): 28 s on 16 vCPUs (Intel Xeon)"}], "hybrid functionals": [{"method": "B3LYP", "program": "our DFT code", "values": {"volume": 10.38, "a": 5.377, "b": 7.415, "c": 5.207}, "vCPU_hours": 0.35, "longest_run": "Our DFT code, B3LYP relaxation (20 atoms, 3×3×3 k-mesh, 5 steps): 30 s on 16 vCPUs (Intel Xeon)"}, {"method": "HSE06", "program": "our DFT code", "values": {"volume": 10.13, "a": 5.328, "b": 7.36, "c": 5.166}, "vCPU_hours": 0.36, "longest_run": "Our DFT code, HSE06 relaxation (20 atoms, 3×3×3 k-mesh, 5 steps): 38 s on 16 vCPUs (Intel Xeon)"}, {"method": "HSE06+D3", "program": "our DFT code", "values": {"volume": 9.88, "a": 5.275, "b": 7.303, "c": 5.129}, "vCPU_hours": 0.38, "longest_run": "Our DFT code, HSE06 single point with band energies (20 atoms, 36 k-points, bands at 4 k-points): 32 s on 16 vCPUs (Intel Xeon)"}, {"method": "HSEsol", "program": "our DFT code", "values": {"volume": 9.92, "a": 5.291, "b": 7.31, "c": 5.132}, "vCPU_hours": 0.57, "longest_run": "Our DFT code, HSEsol relaxation (20 atoms, 3×3×3 k-mesh, 5 steps): 62 s on 16 vCPUs (AMD EPYC)"}, {"method": "PBE0", "program": "our DFT code", "values": {"volume": 10.13, "a": 5.328, "b": 7.36, "c": 5.167}, "vCPU_hours": 0.38, "longest_run": "Our DFT code, PBE0 relaxation (20 atoms, 3×3×3 k-mesh, 5 steps): 34 s on 16 vCPUs (Intel Xeon)"}, {"method": "r²SCAN0", "program": "our DFT code", "values": {"volume": 10.0, "a": 5.295, "b": 7.332, "c": 5.152}, "vCPU_hours": 0.27, "longest_run": "Our DFT code, r²SCAN0 relaxation (20 atoms, 3×3×3 k-mesh, 5 steps): 24 s on 16 vCPUs (AMD EPYC)"}, {"method": "r²SCANh", "program": "our DFT code", "values": {"volume": 10.1, "a": 5.313, "b": 7.358, "c": 5.169}, "vCPU_hours": 0.29, "longest_run": "Our DFT code, r²SCANh relaxation (20 atoms, 3×3×3 k-mesh, 5 steps): 25 s on 16 vCPUs (Intel Xeon)"}], "quantum Monte Carlo and coupled clusters": [{"method": "AFQMC", "program": "Our DFT code; VASP 6.6.1", "structure_from": "r²SCAN", "calculation": "AFQMC on the volume", "qualified_as": {"volume": "in a supercell of 20 atoms, carried to the infinite crystal by the RPA"}, "uncertainty_of_the_calculation": {"volume": 0.11}, "notes": ["Our DFT code calculated the energy by auxiliary-field quantum Monte Carlo (AFQMC) at 9.21, 10.18 and 11.25 Å³ per atom, in a supercell of 20 atoms at one k-point, with a basis made from PBEsol's orbitals. VASP carried it to the infinite crystal by the random-phase approximation (RPA) on Hartree–Fock orbitals. The cell's shape changes as it does under a slight pressure in r²SCAN. At each volume, r²SCAN relaxed the atoms.", "Correlation in the outer cores of Al and As is left out here, and in tests with the RPA that omission enlarged three compounds' volumes by 0.7 to 2.5%."], "values": {"volume": 10.21}}]}, "without_a_value": [{"methods": ["AM05 in VASP"], "why": "Our set-up doesn't run it."}, {"methods": ["optB88-vdW in VASP"], "why": "Our set-up doesn't run it."}, {"methods": ["OFR2 in VASP"], "why": "Our set-up doesn't run it."}]}